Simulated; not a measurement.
{"formula": "C10H19Cl2N5O2", "space_group": "P2_1", "property": "orbital make-up of the electronic states", "method": {"name": "r²SCAN+rVV10, with Löwdin's projections of the states", "program": "our DFT code", "known_error": "In our tests on 61 crystals, our DFT code and VASP agreed within 0.05 eV on a centre and 1 point on a share nine times in ten, but another choice of orbitals often changes a share by 10 to 60% of itself, and typically moves a centre by 0.1 eV, or by 0.3 for an early metal's d and 0.7 for a metal's p."}, "notes": ["Our DFT code projects the states on free atoms' orbitals, made orthogonal by Löwdin's method, and our own script averages over energy, so counts and shares are approximate.", "A shell's centre is the mean energy of the middle 80% of its filled states, over all its element's atoms, and its marks are the means around their 10% and 90% points. Its count includes its share of the bonds, so a formally empty shell has one too.", "Energies are from the valence-band top, and states are counted down to −12 eV. A shell may have gaps between its marks, so its centre is a mean and needn't be a level. Weight in a distant band can pull a mark far out, and the centre too.", "The shares of the highest filled and the lowest empty state are means over any states that are degenerate with them. Those within 0.3 eV can differ, since a flatter band nearby can outweigh that state.", "The rest of the states lies in shells that aren't named, such as most elements' outer s, or in no orbital, as between the atoms.", "The remaining notes are on the crystal's structure and ground state.", "In a crystal of molecules, the gap in r²SCAN+rVV10 was typically 35 to 45% narrower than by G₀W₀ in our tests."], "caution": "Some of these results are doubtful; see the notes after them.", "values": {"filled_shells": {"C 2p": {"electrons_per_atom": 2.7, "centre_eV": -5.06, "lower_mark_eV": -9.1, "upper_mark_eV": -1.5}, "H 1s": {"electrons_per_atom": 0.6, "centre_eV": -5.82, "lower_mark_eV": -10.1, "upper_mark_eV": -2.9}, "O 2p": {"electrons_per_atom": 4.7, "centre_eV": -2.76, "lower_mark_eV": -6.6, "upper_mark_eV": -0.4}, "N 2p": {"electrons_per_atom": 3.7, "centre_eV": -6.02, "lower_mark_eV": -10.1, "upper_mark_eV": -1.1}, "Cl 3p": {"electrons_per_atom": 5.7, "centre_eV": -0.71, "lower_mark_eV": -1.2, "upper_mark_eV": -0.4}}, "shares_within_0.3_eV_of_the_valence_band_top_percent": {"C 2p": 44, "O 2p": 20, "Cl 3p": 20, "N 2p": 13, "H 1s": 2, "the rest": 2}, "shares_within_0.3_eV_of_the_conduction_band_bottom_percent": {"C 2p": 53, "N 2p": 35, "O 2p": 2, "H 1s": 2, "the rest": 8}, "shares_of_the_highest_filled_state_percent": {"C 2p": 62, "O 2p": 12, "N 2p": 11, "Cl 3p": 10, "H 1s": 2, "the rest": 1}, "shares_of_the_lowest_empty_state_percent": {"C 2p": 53, "N 2p": 35, "O 2p": 2, "H 1s": 2, "the rest": 9}}, "structure": {"cell": {"a": 7.462, "b": 7.329, "c": 13.774, "beta": 105.79}, "sites": [["C", "2a", 0.0245, 0, 0.1529], ["C", "2a", 0.1191, 0.3546, 0.8726], ["C", "2a", 0.1566, 0.2171, 0.814], ["C", "2a", 0.2098, 0.5443, 0.4378], ["C", "2a", 0.2222, 0.9274, 0.1628], ["C", "2a", 0.2602, 0.605, 0.2059], ["C", "2a", 0.279, 0.5787, 0.5506], ["C", "2a", 0.292, 0.3998, 0.608], ["C", "2a", 0.2962, 0.4576, 0.2864], ["C", "2a", 0.3438, 0.182, 0.967], ["H", "2a", 0.008, 0.6076, 0.9041], ["H", "2a", 0.0212, 0.0616, 0.2246], ["H", "2a", 0.0128, 0.6453, 0.563], ["H", "2a", 0.0945, 0.1817, 0.7361], ["H", "2a", 0.1389, 0.8258, 0.542], ["H", "2a", 0.1564, 0.3328, 0.5918], ["H", "2a", 0.1913, 0.7274, 0.6566], ["H", "2a", 0.1701, 0.374, 0.2708], ["H", "2a", 0.2341, 0.8755, 0.0906], ["H", "2a", 0.2425, 0.4079, 0.0305], ["H", "2a", 0.2875, 0.8108, 0.309], ["H", "2a", 0.3228, 0.0377, 0.1874], ["H", "2a", 0.3421, 0.4253, 0.6888], ["H", "2a", 0.3416, -0.01, 0.8525], ["H", "2a", 0.3879, 0.3085, 0.5849], ["H", "2a", 0.4142, 0.6468, 0.5692], ["H", "2a", 0.4085, 0.3724, 0.2744], ["H", "2a", 0.4512, 0.1332, 0.0312], ["H", "2a", 0.4779, 0.5189, 0.4325], ["O", "2a", 0.0416, 0.5342, 0.3961], ["O", "2a", 0.2235, 0.5592, 0.1159], ["N", "2a", 0.1448, 0.7027, 0.5793], ["N", "2a", 0.238, 0.3286, 0.9675], ["N", "2a", 0.2702, 0.7791, 0.235], ["N", "2a", 0.2959, 0.1134, 0.8743], ["N", "2a", 0.3423, 0.5186, 0.39], ["Cl", "2a", 0.2498, 0.0068, 0.438], ["Cl", "2a", 0.3594, 0.7318, 0.805]], "relaxed_in": "r²SCAN+rVV10", "starting_structure": "a measured one from the Crystallography Open Database"}, "ground_state": {"method": "r²SCAN+rVV10", "program": "our DFT code", "energy_above_hull_meV_per_atom": 134, "magnetic_order": "none"}, "notes_on_the_results": {"notes": ["What a shell has below the lowest energy that is counted, as in the 2s bands of N, O and F, is left out, so its count can be short. That limit may run through a band here, so the marks and centres of H 1s and N 2p may depend on it."]}, "run_times": {"this_property": ["Our DFT code, r²SCAN+rVV10 single point with density of states (76 atoms, 48 k-points, 320-point k-mesh for the density of states): 5.4 min on 16 vCPUs (Intel Xeon)."]}}